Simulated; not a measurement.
{"material": "amorphous SiO₂/largely crystalline HfO₂ with an oxide layer of 50% Ba and 50% Dy", "family": "dipole layers between amorphous silica and largely crystalline hafnia", "design": {"dopant": "Dy", "codopant": "Ba", "share": 50}, "added_cations_1e14_per_cm2": {"Ba": 3.63, "Dy": 3.63}, "method": "Learned potentials made this structure. NEP89 quenched the two films, and PET-MAD relaxed them, and then, with every mass set to 25 u, melted the middle of the stack at 5000 K, held it at 3200 K for 4.5 ps, cooled it to 1400 K in 9 ps and then to 100 K, and relaxed it. r²SCAN in our DFT code at 500 eV (PAW, Γ point, dipole correction) then relaxed it for up to 12 steps, towards 0.12 eV/Å. Atoms tagged 0 stayed where the potentials put them, and those tagged 2 moved as one body. The undoped stacks' and crystalline oxides' values were calculated beforehand in our DFT code, with the same PAW files. A threshold shift is the vacuum step of a blank, which is the same stack with a layer of HfO₂, less this stack's. The learned potential is poor for open 4f shells, so it melted Y in place of Dy, and only the DFT relaxation tells the two apart. There Dy is trivalent, with its 4f electrons held in the core, so their levels are left out of the gap.", "check_against_measurements": "This method missed its check: for six elements, differences between mean shifts were 0.32 V off, where 0.25 was allowed and predicting no change gives 0.44. That supports a large change's direction, and not its size. The other quantities are unchecked. No measured shift was compared for Ba. Measured with Dy alone, in other stacks: about −0.25 V from a 1 nm cap, of which an unknown share reached the interface (Van Elshocht et al., Journal of Vacuum Science and Technology B 27, 209, 2009).", "limits": "There is no silicon channel, gate metal or fixed charge, and the layer was put at the interface by hand. The potentials have no explicit long-range electrostatics. PET-MAD's energies favour large dipoles more than r²SCAN's do, so it probably exaggerates differences between layers. The slab's free faces can set its gap. The melt's height is fixed by an assumed volume for each oxide, which the added thickness mostly repeats.", "note": "This is one small glass. Its step scatters from glass to glass by 0.6 to 1.2 V, depending on the layer, so only the mean of many is a prediction. A state's shares are as our DFT code divides it among the atoms, and another division would give other shares.", "caution": "Some of these results are doubtful; see the notes after them.", "zero_of_the_shifts": "The blank only adds HfO₂ to HfO₂, which should shift nothing, yet its vacuum step lies 0.26 ± 0.05 V from that of the stack with no layer, for an unknown cause. So the zero of these shifts is unsure by about that much, and those from the blank were mostly more negative than the measured ones.", "threshold_shift_of_all_cells_V": {"mean": -0.98, "standard_error": 0.08, "cells": 128, "mean_from_the_stack_with_no_layer": -0.715}, "r2SCAN": {"vacuum_step_hafnia_less_silica_eV": -0.82, "slab_gap_eV": 4.164, "highest_filled_state_shares": {"O": 0.94, "Si": 0.0, "Hf": 0.05, "Dy": 0.01, "Ba": 0.0}, "lowest_empty_state_shares": {"O": 0.65, "Si": 0.1, "Hf": 0.07, "Dy": 0.1, "Ba": 0.07}, "threshold_shift_V": -0.476, "largest_force_left_eV_per_angstrom": 0.229, "dopants": {"Ba": {"effective_coordination_number": 5.18, "oxygen_bond_angstrom": 2.709, "share_of_its_oxygens_on_Si": 0.71, "share_of_its_oxygens_on_Hf": 0.33}, "Dy": {"effective_coordination_number": 5.04, "oxygen_bond_angstrom": 2.247, "share_of_its_oxygens_on_Si": 0.47, "share_of_its_oxygens_on_Hf": 0.53}}, "Si_O_Si_bridges": 41, "oxygens_on_one_Si": 14, "O_O_bonds": 0}, "structure_from_the_learned_potentials": {"cell_angstrom": [10.5, 10.5, 29.0], "elements": "O O Si O O O O Si O O O Si O O O Si O Si Si O O O O O O O Si O Si Si O O O Si O O Si O Si O Si O O O O Si O O Si O Si O O O O Si O O Si O O Si Si O O Si Si O Si Si O O O O Hf O O O O O O O O O Hf Hf O Hf Hf O O Hf O Hf O O O Hf O Hf Hf O O O O O O Hf Hf O O O Hf Hf O O Hf O Hf O O Hf O O O Hf O O O O Hf Hf O Hf O O O Hf O O O O Hf Hf O O Dy Ba O Ba O Dy Dy Ba O Dy O O O Ba O O", "tags": "100010011000011001001011001001101010111110011001111100111000010011110011221211122212221211122112112121212221221112121211222212211112221121112121111111111111111111", "positions_angstrom": [[6.432, 9.285, 9.772], [10.329, 9.98, 5.369], [3.38, 1.358, 6.072], [6.757, 5.049, 8.266], [0.88, 9.162, 9.671], [6.169, 8.656, 5.568], [4.841, 9.188, 7.751], [3.734, 7.882, 11.651], [2.941, 2.7, 15.236], [3.032, 5.545, 5.144], [8.821, 7.913, 5.445], [7.364, 7.682, 6.112], [7.902, 3.769, 6.297], [8.304, 7.736, 10.513], [2.769, 2.314, 10.264], [0.332, 0.782, 6.187], [10.494, 8.426, 7.477], [3.949, 2.116, 9.128], [10.331, 9.633, 8.566], [9.469, 2.91, 8.293], [8.868, 4.534, 10.33], [4.723, 3.605, 8.893], [5.963, 4.66, 10.943], [4.749, 0.741, 9.679], [10.488, 4.592, 6.589], [1.016, 7.548, 5.178], [8.756, 3.062, 9.715], [3.54, 8.05, 5.806], [9.413, 3.357, 6.732], [4.998, 5.18, 12.228], [9.86, 7.368, 19.723], [0.295, 0.471, 7.791], [9.264, 1.935, 10.772], [10.304, 8.426, 5.847], [4.009, 8.697, 10.242], [1.853, 0.997, 5.751], [1.183, 9.196, 11.234], [6.133, 5.747, 13.184], [2.209, 1.61, 11.651], [5.355, 2.013, 14.303], [9.675, 2.146, 12.346], [9.912, 2.078, 5.865], [6.963, 6.157, 5.808], [7.135, 2.77, 9.548], [1.001, 4.769, 9.087], [3.625, 4.202, 5.91], [1.872, 6.428, 7.309], [10.258, 9.182, 11.971], [7.745, 8.548, 9.179], [4.514, 8.447, 12.889], [6.172, 4.059, 9.415], [8.971, 1.036, 13.259], [3.558, 1.579, 7.679], [3.666, 2.724, 5.22], [0.848, 2.327, 12.187], [4.925, 9.641, 9.296], [3.946, 6.232, 11.54], [4.324, 0.111, 5.605], [2.386, 6.914, 5.825], [5.187, 4.408, 6.277], [7.48, 7.823, 7.712], [9.03, 8.102, 12.012], [4.714, 9.126, 6.15], [2.556, 3.998, 7.133], [8.045, 8.701, 13.118], [8.146, 5.799, 16.811], [3.931, 2.677, 13.941], [1.991, 0.04, 11.506], [6.7, 4.818, 6.654], [1.29, 4.928, 7.545], [9.642, 6.668, 12.421], [8.802, 9.762, 9.015], [6.544, 5.894, 23.792], [1.294, 8.648, 22.031], [1.93, 0.88, 16.326], [1.285, 5.921, 21.84], [10.165, 8.46, 16.338], [10.174, 2.058, 19.99], [2.81, 5.607, 16.011], [4.797, 8.65, 22.02], [4.796, 0.675, 21.835], [6.544, 0.644, 23.787], [4.879, 4.497, 18.293], [3.041, 5.896, 23.786], [10.046, 9.768, 22.329], [8.292, 1.931, 23.424], [3.015, 5.456, 20.04], [8.292, 7.18, 23.422], [1.437, 0.947, 19.765], [3.489, 10.356, 15.568], [10.025, 4.786, 20.188], [4.794, 1.933, 23.418], [4.792, 3.399, 22.029], [4.505, 0.88, 19.553], [6.618, 4.748, 20.156], [10.043, 8.333, 23.856], [3.722, 1.531, 17.636], [8.318, 0.773, 19.676], [6.541, 8.336, 23.844], [4.941, 6.013, 19.629], [4.793, 7.185, 23.413], [6.949, 10.483, 15.374], [6.541, 3.085, 23.853], [6.36, 1.933, 19.674], [1.289, 3.396, 22.029], [10.04, 5.891, 23.792], [8.299, 8.645, 22.031], [5.191, 0.734, 16.227], [10.039, 4.515, 22.322], [10.04, 3.083, 23.849], [6.66, 7.298, 20.12], [1.413, 7.558, 18.295], [8.275, 6.154, 19.801], [3.04, 4.516, 22.322], [10.083, 10.056, 20.153], [3.047, 8.335, 23.843], [10.303, 8.91, 18.316], [10.047, 0.643, 23.801], [10.105, 3.395, 18.558], [3.04, 10.076, 20.182], [3.041, 3.084, 23.849], [3.046, 9.768, 22.318], [8.299, 0.669, 21.844], [4.794, 5.92, 21.836], [9.497, 5.579, 15.984], [1.292, 1.932, 23.421], [3.048, 0.644, 23.786], [8.373, 4.756, 18.17], [6.652, 9.965, 20.208], [1.12, 2.442, 17.626], [6.62, 3.414, 18.404], [6.543, 4.517, 22.323], [8.29, 3.392, 22.029], [1.29, 7.182, 23.42], [8.462, 2.239, 18.115], [8.366, 9.804, 18.236], [8.291, 5.92, 21.84], [1.146, 6.163, 19.703], [5.015, 7.385, 18.187], [2.981, 2.181, 19.944], [1.289, 0.673, 21.84], [1.204, 10.356, 18.015], [6.55, 9.768, 22.318], [6.58, 8.676, 18.612], [9.169, 3.588, 12.93], [2.07, 7.919, 11.708], [9.076, 9.867, 14.888], [4.885, 6.927, 15.456], [6.85, 5.248, 16.092], [6.09, 10.45, 12.714], [0.279, 0.64, 15.35], [0.937, 6.528, 16.398], [8.061, 5.255, 12.144], [7.968, 2.778, 15.189], [4.075, 4.102, 13.046], [2.986, 3.816, 17.353], [3.36, 1.697, 12.761], [0.979, 4.962, 18.076], [7.908, 7.145, 17.745], [1.138, 5.164, 11.329], [6.039, 2.478, 16.811], [5.379, 10.158, 17.959]]}, "structure_after_r2SCAN": {"cell_angstrom": [10.5, 10.5, 29.0], "elements": "O O Si O O O O Si O O O Si O O O Si O Si Si O O O O O O O Si O Si Si O O O Si O O Si O Si O Si O O O O Si O O Si O Si O O O O Si O O Si O O Si Si O O Si Si O Si Si O O O O Hf O O O O O O O O O Hf Hf O Hf Hf O O Hf O Hf O O O Hf O Hf Hf O O O O O O Hf Hf O O O Hf Hf O O Hf O Hf O O Hf O O O Hf O O O O Hf Hf O Hf O O O Hf O O O O Hf Hf O O Dy Ba O Ba O Dy Dy Ba O Dy O O O Ba O O", "tags": "100010011000011001001011001001101010111110011001111100111000010011110011221211122212221211122112112121212221221112121211222212211112221121112121111111111111111111", "positions_angstrom": [[6.413, 9.27, 9.768], [10.329, 9.98, 5.369], [3.38, 1.358, 6.072], [6.757, 5.049, 8.266], [0.863, 9.202, 9.71], [6.169, 8.656, 5.568], [4.841, 9.188, 7.751], [3.78, 8.171, 11.63], [3.153, 3.355, 14.935], [3.032, 5.545, 5.144], [8.821, 7.913, 5.445], [7.364, 7.682, 6.112], [7.902, 3.769, 6.297], [8.298, 7.815, 10.577], [2.794, 2.336, 10.184], [0.332, 0.782, 6.187], [10.494, 8.426, 7.477], [3.985, 2.137, 9.099], [10.331, 9.633, 8.566], [9.469, 2.91, 8.293], [8.856, 4.653, 10.23], [4.723, 3.605, 8.893], [6.01, 4.876, 10.824], [4.879, 0.834, 9.623], [10.488, 4.592, 6.589], [1.016, 7.548, 5.178], [8.77, 3.156, 9.697], [3.54, 8.05, 5.806], [9.413, 3.357, 6.732], [5.056, 5.476, 12.052], [10.562, 8.321, 19.299], [0.295, 0.471, 7.791], [9.36, 2.045, 10.725], [10.304, 8.426, 5.847], [3.893, 8.94, 10.187], [1.853, 0.997, 5.751], [1.181, 9.341, 11.271], [6.18, 5.987, 13.042], [2.298, 1.752, 11.62], [5.593, 2.525, 14.012], [9.838, 2.354, 12.246], [9.912, 2.078, 5.865], [6.963, 6.157, 5.808], [7.143, 2.815, 9.621], [1.011, 4.761, 9.085], [3.625, 4.202, 5.91], [1.872, 6.428, 7.309], [10.258, 9.331, 12.01], [7.741, 8.553, 9.19], [4.646, 8.788, 12.784], [6.169, 4.088, 9.407], [9.21, 1.263, 13.227], [3.558, 1.579, 7.679], [3.666, 2.724, 5.22], [0.988, 2.564, 12.124], [4.946, 9.726, 9.264], [4.052, 6.564, 11.385], [4.324, 0.111, 5.605], [2.386, 6.914, 5.825], [5.187, 4.408, 6.277], [7.48, 7.823, 7.712], [9.042, 8.235, 12.083], [4.714, 9.126, 6.15], [2.556, 3.998, 7.133], [8.097, 8.86, 13.212], [8.922, 6.593, 16.44], [4.112, 3.043, 13.668], [1.947, 0.203, 11.543], [6.7, 4.818, 6.654], [1.29, 4.928, 7.545], [9.684, 6.801, 12.417], [8.794, 9.769, 8.995], [7.278, 6.95, 23.422], [2.028, 9.704, 21.661], [2.339, 1.686, 16.006], [2.02, 6.976, 21.47], [10.906, 9.193, 16.044], [10.862, 3.057, 19.755], [3.529, 6.298, 15.66], [5.532, 9.705, 21.65], [5.53, 1.73, 21.464], [7.278, 1.699, 23.417], [5.563, 5.431, 17.867], [3.776, 6.951, 23.416], [10.781, 10.823, 21.959], [9.026, 2.986, 23.054], [3.756, 6.412, 19.69], [9.027, 8.235, 23.052], [2.133, 1.966, 19.395], [3.901, 11.149, 15.33], [10.763, 5.806, 19.865], [5.528, 2.988, 23.048], [5.527, 4.454, 21.659], [5.194, 1.951, 19.23], [7.335, 5.747, 19.744], [10.778, 9.388, 23.486], [4.334, 2.46, 17.27], [9.027, 1.718, 19.313], [7.276, 9.391, 23.473], [5.664, 6.964, 19.228], [5.528, 8.24, 23.043], [7.236, 10.779, 15.349], [7.276, 4.14, 23.483], [7.031, 2.957, 19.249], [2.024, 4.451, 21.658], [10.775, 6.946, 23.422], [9.034, 9.7, 21.661], [5.66, 1.489, 15.966], [10.773, 5.57, 21.952], [10.774, 4.138, 23.479], [7.388, 8.32, 19.655], [2.18, 8.465, 17.942], [8.965, 7.142, 19.446], [3.774, 5.572, 21.952], [10.761, 11.038, 19.767], [3.781, 9.39, 23.473], [11.038, 9.816, 17.964], [10.781, 1.698, 23.43], [10.801, 4.369, 18.331], [3.739, 11.153, 19.854], [3.775, 4.14, 23.478], [3.781, 10.823, 21.948], [9.033, 1.724, 21.474], [5.529, 6.975, 21.466], [10.288, 6.385, 15.638], [2.026, 2.987, 23.05], [3.782, 1.699, 23.415], [9.16, 5.73, 17.887], [7.468, 10.939, 19.807], [1.712, 3.26, 17.401], [7.295, 4.384, 17.88], [7.278, 5.572, 21.953], [9.024, 4.447, 21.659], [2.025, 8.237, 23.05], [9.194, 3.209, 17.824], [9.095, 10.743, 17.741], [9.025, 6.975, 21.47], [1.894, 7.111, 19.35], [5.712, 8.307, 17.782], [3.647, 3.276, 19.515], [2.023, 1.728, 21.47], [1.955, 11.214, 17.76], [7.284, 10.823, 21.948], [7.256, 9.668, 18.135], [9.356, 3.82, 12.761], [2.121, 8.136, 11.829], [9.371, 10.265, 14.892], [5.686, 7.515, 15.197], [7.698, 5.728, 15.868], [6.321, 10.772, 12.645], [0.53, 1.36, 15.292], [1.721, 7.346, 16.068], [8.103, 5.416, 12.046], [9.054, 3.185, 15.238], [4.07, 4.346, 12.645], [3.614, 4.613, 17.105], [3.49, 1.884, 12.679], [1.732, 5.844, 17.77], [8.51, 8.032, 17.13], [1.242, 5.356, 11.318], [6.795, 3.146, 16.44], [5.899, 11.084, 17.794]]}, "notes_on_the_results": {"known_limit": "Where our DFT code holds a lanthanide's 4f shell in the core, it uses pslibrary's PAW files with an added f projector. That projector was set by agreement with VASP, so a repeat in VASP isn't wholly independent. "}, "run_times": ["melt and quench of 2 cells with the learned potential PET-MAD, 64 runs (162 atoms): 2,044 to 5,319 s each on 4 vCPUs (AMD EPYC, Intel Xeon).", "r²SCAN relaxation in our DFT code, 128 runs (162 atoms): 120 to 1,355 s each on 16 vCPUs (AMD EPYC, Intel Xeon).", "HSE06 single point in our DFT code, 4 runs (162 atoms): 487 to 841 s each on 16 vCPUs (AMD EPYC)."]}